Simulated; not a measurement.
{"material": "amorphous In₇₂Si₂₂Ge₆ oxide", "nominal_atomic_percent": {"Ge": 2.27, "In": 27.27, "O": 62.12, "Si": 8.33}, "how_its_cells_were_made": "The learned potential PET-MAD-S 1.6 cooled 6 melts of about 102 atoms (starting temperature 3400 to 4400 K) at 74 to 96 K/ps, with its pressure corrected to DFT's, to 45% of their starting temperature, and then to 300 K in a few ps. VASP, in r²SCAN+rVV10 without spin, then relaxed each glass's atoms and volume at 0 K. Springs kept the hot anions from pairing. So fast a quench leaves more disorder than a real glass has, and the composition may really crystallise or unmix.", "cell": "Number 5 of 6. One cell's values scatter about the glass's.", "atoms_in_the_cell": {"Ge": 3, "In": 26, "O": 61, "Si": 8}, "structure": {"method": "A learned potential's quench, last relaxed in r²SCAN+rVV10 by our DFT code.", "cubic_cell_side_angstrom": 10.942, "positions_angstrom": {"Ge": [[3.45, 0.53, 10.66], [10.54, 7.78, 0.93], [6.97, 3.83, 1.48]], "In": [[3.49, 10.85, 2.52], [9.6, 3.99, 8.04], [7.57, 4.03, 4.8], [2.33, 8.84, 9.89], [4.56, 6.13, 3.8], [1.75, 5.09, 6.13], [2.29, 6.24, 1.05], [4.62, 5.6, 8.49], [6.58, 2.0, 9.51], [10.65, 4.73, 2.98], [7.54, 6.72, 2.67], [9.52, 9.95, 4.04], [8.38, 1.06, 6.78], [9.27, 2.06, 1.93], [10.58, 7.23, 8.59], [1.46, 7.71, 4.0], [6.31, 9.62, 4.52], [2.36, 10.77, 5.49], [3.39, 2.54, 8.06], [7.19, 9.96, 1.52], [5.17, 10.03, 7.87], [4.12, 3.19, 0.39], [0.96, 2.86, 0.03], [7.82, 6.66, 10.2], [0.45, 0.93, 8.31], [9.68, 6.44, 5.52]], "O": [[0.63, 5.68, 4.52], [3.09, 1.38, 4.01], [6.39, 5.4, 3.92], [1.19, 8.49, 7.88], [4.19, 2.62, 5.88], [2.39, 4.4, 0.25], [7.71, 5.34, 1.02], [2.14, 1.03, 7.15], [6.06, 8.26, 7.63], [0.65, 10.37, 9.89], [3.68, 10.32, 9.26], [2.93, 6.81, 2.89], [8.98, 5.66, 3.67], [9.32, 5.67, 9.29], [6.18, 8.85, 0.09], [2.84, 10.09, 0.68], [1.51, 2.91, 5.31], [3.36, 9.37, 6.73], [3.62, 7.56, 0.15], [10.85, 1.13, 0.8], [0.05, 5.77, 7.19], [5.1, 1.21, 10.77], [2.95, 4.5, 7.65], [2.49, 7.07, 5.85], [5.87, 5.75, 6.87], [9.64, 10.73, 8.0], [3.29, 4.34, 4.21], [8.1, 2.5, 8.26], [5.26, 1.4, 7.78], [2.44, 1.76, 9.75], [10.28, 2.72, 3.85], [10.27, 2.06, 6.51], [7.77, 8.73, 3.2], [4.91, 3.63, 9.38], [10.47, 3.73, 1.25], [0.32, 0.41, 4.75], [5.15, 0.04, 5.7], [8.9, 4.54, 6.19], [0.07, 2.83, 9.08], [10.88, 9.45, 1.37], [8.73, 0.13, 2.41], [5.27, 4.05, 1.76], [10.56, 8.31, 4.71], [8.82, 8.38, 9.02], [8.04, 10.54, 5.38], [2.98, 1.62, 1.24], [8.83, 7.67, 0.85], [5.54, 7.1, 1.92], [0.71, 7.43, 10.5], [7.56, 2.56, 0.38], [2.48, 9.57, 3.84], [5.75, 6.47, 10.17], [6.82, 2.21, 5.67], [0.42, 6.73, 2.06], [7.17, 10.7, 8.72], [9.03, 10.46, 10.61], [3.33, 7.3, 8.43], [5.48, 7.76, 5.08], [5.52, 10.45, 2.75], [7.74, 3.13, 2.91], [7.93, 7.39, 6.01]], "Si": [[2.61, 8.01, 7.17], [5.43, 1.57, 6.14], [0.1, 2.0, 5.07], [5.24, 7.55, 0.4], [3.07, 2.84, 4.68], [6.38, 7.24, 6.41], [8.61, 10.0, 9.05], [10.61, 10.61, 0.22]]}}, "density": {"method": "The volume that VASP's r²SCAN+rVV10 gave after the learned potential's quench.", "known_error": "It was 4% from the measured density (root mean square) in 45 oxide glasses and dense films.", "g_per_cm3": 5.58}, "thermal_conductivity": {"method": "Calculated by the harmonic theory of Allen and Feldman, in r²SCAN+rVV10 without spin, by our plane-wave PAW DFT code. That relaxed the cell's atoms again at its volume, to 0.003 eV/Å, and found its force constants by perturbation theory, at 500 eV and Γ. They were interpolated to 4×4×4 wavevectors, with the long-ranged forces of the Born charges. A mode's diffusivity sums its couplings to the others by the heat flux, and we gave that sum's delta function a Gaussian's standard deviation of 1.1 meV, which is four spacings of the lower half of the modes. The modes have Bose–Einstein statistics, and the structure is frozen at every temperature. Anharmonicity, the long free paths of sound waves, any electrons' heat and a film's interfaces are left out.", "known_error": "It usually reads low, and it failed its check on films. For about 55 bulk oxide glasses at room temperature, it gave a median 0.8 of the measured value, and 0.65 to 1.1 for eight in ten. About a quarter of those were measured as diffusivities, which we multiplied by our own heat capacities. For 19 oxide and nitride films the median was 0.8 too, but that range was 0.5 to 1.6, and it predicted the changes between one laboratory's films no better than assuming none. In–Zn and In–Ga–Zn oxides read 0.45 to 0.75, and no oxide of Hf or Zr could be checked. Other temperatures are nearly unchecked, and the cold values can be much lower still, as Si₃N₄'s was at 100 K.", "at_300_k_w_per_m_k": 0.614, "along_x_y_and_z_at_300_k_w_per_m_k": [0.615, 0.637, 0.591], "by_temperature_w_per_m_k": {"100 K": 0.379, "150 K": 0.479, "200 K": 0.542, "250 K": 0.585, "300 K": 0.614, "400 K": 0.652, "500 K": 0.672, "600 K": 0.685}}, "dielectric_response": {"method": "Perturbation theory in r²SCAN+rVV10 by our DFT code, on a shifted 2×2×2 mesh, with the ions' part from the harmonic modes at Γ. One soft mode can dominate that part in a cell.", "known_error": "These weren't themselves checked against measurements. In 356 oxide cells both constants were a median 2% above those of a method in VASP, whose static constant erred by about 25% against measured oxides. That one was 1.6 to 1.8 times too high for five of nine films with much La or Zr, and only 0.4 to 0.6 of the four highest measured constants, those of Nb₂O₅, SrTa₂O₆, LaLuO₃ and a bismuth borate.", "electronic_dielectric_constant": 3.67, "static_dielectric_constant": 12.1, "mean_born_charges_e": {"Ge": 3.23, "In": 3.24, "O": -1.96, "Si": 3.2}}, "run_times": ["r²SCAN+rVV10 relaxation, perturbation theory with a field and Allen–Feldman sums in our DFT code (98 atoms): 554 s on 16 vCPUs (AMD EPYC)."]}